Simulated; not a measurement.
{"formula": "Cu2V2O7", "space_group": "P-1", "property": "dielectric response", "method": {"name": "r²SCAN finite displacements for the vibrations and the Born charges, by forces and Berry phases, and HSE06 perturbation theory for the electronic permittivity, at 0 K, in its magnetic order", "program": "dft", "known_error": "In our tests of this method on magnetic insulators in which HSE06 gave a value, most of them with a U, the electronic permittivity was typically 5% from the measured one (12 crystals, whose mean errors reached 10%), and the static one typically 7% (15, many measured at room temperature, whose mean errors reached 21%)."}, "notes": ["Perturbation theory here doesn't take r²SCAN with spin, so the electronic permittivity is HSE06's, on the same structure.", "The indices and the reflectance, at normal incidence, hold well below the gap and above the vibrations, and the polarisability is by Clausius and Mossotti's relation. A single permittivity is a mean over directions, and the single index and the reflectance follow from the mean electronic permittivity. The principal indices are listed lowest first, and the birefringence is their spread.", "Tensors have x along a and y in the plane of a and b, and a Born tensor is that of the atom at its site's listed position, with a row for each direction of the field. An element's sites are numbered in the structure's order.", "The listed frequencies are harmonic, at Γ and transverse, with each degenerate set given once. Stability away from Γ wasn't calculated.", "The remaining notes are on the crystal's structure and ground state.", "A real form can lie above another if it is made at high pressure or temperature. DFT can also misrank two forms, as r²SCAN puts rutile above anatase, and hcp Co above bcc.", "r²SCAN can choose the wrong magnetic order, or give one to a crystal that really has none."], "caution": "Some of these results are doubtful; see the notes after them.", "structure": {"cell": {"a": 5.048, "b": 5.821, "c": 9.402, "alpha": 99.44, "beta": 97.53, "gamma": 97.27}, "sites": [["Cu", "2i", 0.2177, 0.3502, 0.4957], ["Cu", "2i", 0.2317, 0.3524, 0.9886], ["V", "2i", 0.2117, 0.7628, 0.802], ["V", "2i", 0.3342, 0.8317, 0.2818], ["O", "2i", 0.0558, 0.189, 0.1187], ["O", "2i", 0.0848, 0.6786, 0.1496], ["O", "2i", 0.1141, 0.6198, 0.6221], ["O", "2i", 0.2275, 0.044, 0.3914], ["O", "2i", 0.3995, 0.0427, 0.8083], ["O", "2i", 0.41, 0.5986, 0.8963], ["O", "2i", 0.4534, 0.6354, 0.38]], "relaxed_in": "r²SCAN", "starting_structure": "a measured one from the Crystallography Open Database"}, "values": {"static_permittivity": 10.2, "electronic_permittivity": 4.45, "ionic_permittivity": 5.71, "refractive_index": 2.11, "principal_refractive_indices": [2.045, 2.09, 2.19], "birefringence": 0.145, "reflectance_below_the_gap": 0.127, "electronic_polarisability_Å3_per_formula_unit": 17.0, "static_permittivity_tensor": [[8.48, -0.22, -0.86], [-0.22, 10.7, 0.4], [-0.86, 0.4, 11.3]], "electronic_permittivity_tensor": [[4.38, -0.03, 0.28], [-0.03, 4.37, -0.03], [0.28, -0.03, 4.6]], "born_charges_e": [{"site": "Cu1", "mean": 2.26, "tensor": [[2.18, -0.58, 0.21], [-0.49, 2.2, -0.14], [0.38, 0.32, 2.4]]}, {"site": "Cu2", "mean": 2.34, "tensor": [[2.48, 0.36, 0.11], [0.08, 1.97, 0.27], [0.16, -0.1, 2.59]]}, {"site": "V1", "mean": 4.62, "tensor": [[4.34, 0.53, 0.49], [0.24, 4.8, -0.28], [-0.05, -0.34, 4.72]]}, {"site": "V2", "mean": 4.57, "tensor": [[4.3, -0.4, 0.19], [0.62, 4.9, -0.17], [0.33, -0.18, 4.51]]}, {"site": "O1", "mean": -1.64, "tensor": [[-2.69, 0.01, 1.18], [-0.04, -0.8, 0.08], [1.47, -0.02, -1.44]]}, {"site": "O2", "mean": -2.02, "tensor": [[-1.83, -0.77, -1.26], [-0.9, -1.41, -1.17], [-1.51, -1.08, -2.84]]}, {"site": "O3", "mean": -2.01, "tensor": [[-1.09, 0.05, -0.57], [0.18, -1.21, -0.5], [-0.46, -1.04, -3.73]]}, {"site": "O4", "mean": -1.69, "tensor": [[-1.37, 0.89, 0.78], [0.91, -2.13, -1.09], [0.76, -1.0, -1.58]]}, {"site": "O5", "mean": -2.42, "tensor": [[-2.45, -1.96, 0.77], [-2.24, -3.78, 0.65], [0.89, 0.75, -1.02]]}, {"site": "O6", "mean": -2.06, "tensor": [[-2.24, 0.76, -1.13], [0.92, -2.12, 0.98], [-1.14, 1.21, -1.82]]}, {"site": "O7", "mean": -1.95, "tensor": [[-1.63, 1.11, -0.77], [0.72, -2.42, 1.38], [-0.83, 1.49, -1.8]]}], "infrared_active_frequencies_cm-1": [81, 100, 111, 137, 159, 180, 193, 202, 236, 246, 258, 281, 293, 304, 323, 338, 356, 388, 421, 455, 469, 489, 536, 696, 715, 791, 813, 864, 892, 930], "permittivity_that_each_adds": [1.02, 0.42, 0.06, 0.3, 0.4, 0.09, 0.1, 0.18, 0.01, 0.06, 0.17, 0.08, 0.1, 0.04, 0.06, 0.01, 0.08, 0.09, 0.01, 0.03, 0.12, 0.07, 0.05, 0.7, 0.48, 0.32, 0.34, 0.18, 0.06, 0.08], "other_optical_frequencies_cm-1": [84, 97, 110, 125, 133, 141, 158, 162, 184, 203, 209, 244, 251, 253, 280, 300, 328, 337, 343, 363, 389, 412, 427, 441, 479, 538, 709, 790, 810, 855, 888, 923, 954], "highest_polar_longitudinal_frequency_cm-1": 1000}, "measured": ["Measured on Cu2V2O7 (β, C2/c): refractive index 2.055 (at 589 nm)."], "ground_state": {"method": "r²SCAN", "program": "dft", "energy_above_hull_meV_per_atom": 6, "magnetic_order": "antiferromagnetic"}, "notes_on_the_results": {"notes": ["Of the 5.71 that the ions add to the mean permittivity, 1.02 comes from the vibration at 81 cm⁻¹ (kinetic energy 66% Cu, 24% O and 10% V), 0.70 from that at 696 cm⁻¹ (74% O and 26% V) and 0.48 from that at 715 cm⁻¹ (65% O and 35% V). The polar vibrations' mean frequency, weighted by what each adds and taken over inverse squares, is 149 cm⁻¹.", "The lowest optical vibration's kinetic energy is 66% Cu, 24% O and 10% V, and the highest one's 74% O and 26% V.", "Where the gap without exact exchange is narrow or closed, as it is here, HSE06's electronic permittivity can be far off.", "The structure's symmetry forbids piezoelectricity.", "For comparison, the crystal was relaxed again and calculated wholly in PBEsol, with a U of 7 eV on Cu and 2.4 eV on V. Its volume there is 0.8% larger. That gives a mean electronic permittivity of 5.33 and a static one of 11.8, with the lowest vibration at 75 cm⁻¹. That relaxation, and any run in PBEsol with phonons or Berry phases, count in this record's times, but not in its values.", "The remaining notes are on the crystal's structure and ground state.", "The crystal lies 6 meV per atom above another structure of this formula, a measured one (COD 9009357) in space group C2/c.", "Without a U, the gap in r²SCAN of a compound with moments on an open d shell can be several times too narrow."]}, "run_times": {"this_property": ["r²SCAN finite-difference Γ-point phonons with their ground state (22 atoms, 90 k-points, spin-polarised): 1.8 h on 16 vCPUs (AMD EPYC).", "r²SCAN single point with Berry-phase polarisation, 67 runs (22 atoms, 224 k-points, spin-polarised): 3.6 to 7.1 min each on 16 vCPUs, summing to 5.7 h.", "HSE06 single point (22 atoms, 36 k-points, spin-polarised): 2.0 min on 16 vCPUs (AMD EPYC).", "HSE06 DFPT permittivity and Born charges with their ground state (22 atoms, 36 k-points, spin-polarised): 39 min on 32 vCPUs (AMD EPYC).", "PBEsol+U single point, 4 runs (22 atoms, spin-polarised): from 18 s (24 k-points, light settings) to 51 s (40 k-points) on 4 vCPUs (AMD EPYC), summing to 2.0 min.", "PBEsol+U single point (22 atoms, 160 k-points, spin-polarised): 39 s on 16 vCPUs (AMD EPYC).", "PBEsol+U search for the lowest filling of the orbitals, 2 runs (22 atoms, 12 k-points, spin-polarised, light settings): 21 to 46 s each on 4 vCPUs (AMD EPYC).", "PBEsol+U relaxation (22 atoms, 40 k-points, spin-polarised, 8 steps): 36 s on 16 vCPUs (AMD EPYC).", "PBEsol+U single point with band energies, 3 runs (22 atoms, 160 k-points, spin-polarised): from 49 s (bands at 15 k-points) to 92 s (bands at 159 k-points) on 16 vCPUs (AMD EPYC), summing to 3.2 min.", "PBEsol+U DFPT Γ-point phonons, permittivity and Born charges with their ground state (22 atoms, 72 k-points, 192-point k-mesh for the field's response in a reduced basis, spin-polarised): 2.1 h on 16 vCPUs (AMD EPYC).", "Together these used 177 vCPU-hours."]}}